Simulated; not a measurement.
{"property": "how strain changes a hop's barrier", "host": "bcc W", "formula": "W", "defect": "an interstitial O", "symbol": "O_i", "method": "Plane-wave PAW DFT, in a supercell of 128 sites with 4×4×4 k-points, Methfessel–Paxton smearing of 0.2 eV and the defect's own symmetry, at 0 K and without vibrations, dispersion or spin–orbit coupling. The starts are the lowest form and the highest saddle of the lowest path for long-range travel that a search with elastic bands had found in r²SCAN, without strain and with an older build. PBEsol relaxed the atoms to 0.005 eV/Å without strain, and to 0.01 at each strain of the series. The saddle, to twice those forces, came from a minimum-mode search on 2×2×2 k-points that tested its curvature and order once but not its ends, and was mostly followed by relaxations across that mode and our own Newton steps along it. r²SCAN and RPBE each moved the atoms again, without strain. Each method has its own lattice and elastic constants, and its cutoff's middle is 510 eV in PBEsol, 570 eV in r²SCAN and 510 eV in RPBE. Each relaxed cell was searched for lower electronic states of that symmetry. A strained one starts from the unstrained structure and magnetic order, so another form may come lower under strain. Dipoles come from the stress less the perfect supercell's, averaged over the defect's own symmetry.", "known_error": "This kind missed its check against measurements. The main methods missed five measured migration volumes, all small and four of them in metals, by 93% of their mean size on average, and one in its sign. PBEsol came within 15% on average of ten activation volumes of diffusion in Cu, Ag, Au and Al, but those are mostly the vacancy's formation. Five interstitials' anisotropies at rest in bcc metals came within 4% on average, though four were measured only as one range. No compound or saddle's anisotropy was checked. The k-mesh suits the barrier and the migration volume, in which its error mostly cancels, but is coarse for each state's own relaxation volume and dipole. ", "definitions": "Strain and stress are positive in tension. The conventional cell's a lies along x and its b in the plane of x and y, and tensors are listed as xx, yy, zz, yz, xz and xy. The elastic dipole is minus the formation energy's slope in the strain, with the atoms' chemical potentials fixed. The relaxation volume is that energy's slope in the pressure, where 1 Å³ is 6.24 meV/GPa. It's the crystal's change of volume at a fixed number of sites. An atom's listed neighbours are only its nearest, and may leave out bonds that are over about a tenth longer. The barrier is the saddle's energy over the lowest form's, which needn't lie beside it, and leaves out the defect's formation. The migration dipole is the saddle's less the mean over the lowest form's orientations, and a positive migration volume means that pressure raises the barrier. Under biaxial strain the crystal is a film on the named plane with a free face, and under uniaxial stress a bar along the named direction with free sides, both by linear elasticity. Slopes are for the printed orientation under each equivalent plane or direction. The series takes at each sign the one that lowers the energy most, as if the defect could turn, and does so for the form and the saddle separately, so it gives the easiest copy of this hop, which needn't be enough for long-range travel. The barrier's slopes hold only while a strain splits the lowest form's orientations by less than kT.", "notes": ["At a biaxial strain of +2% in PBEsol, the lowest form may have changed its form, as an atom moved 0.57 Å and its energy is 21 meV higher than the stresses account for."], "host_crystal": {"space_group": "Im-3m", "a_b_c_Å": {"PBEsol": [3.154, 3.154, 3.154], "r²SCAN": [3.169, 3.169, 3.169], "RPBE": [3.197, 3.197, 3.197]}, "volume_per_atom_Å3": {"PBEsol": 15.69, "r²SCAN": 15.91, "RPBE": 16.34}, "bulk_modulus_GPa": {"PBEsol": 323, "r²SCAN": 319, "RPBE": 293}, "elastic_constants_in_PBEsol_GPa": {"C11": 549, "C12": 209, "C44": 149}}, "lowest_form": {"structure_in_PBEsol": {"point_group_within_0.04_Å": "-42m", "in_words": "One O lies between the sites, with 4 W at 1.95 Å.", "nearest_atoms_Å": ["O 0.00 0.00 0.00", "W 1.75 0.00 0.85", "W -1.75 0.00 0.85", "W 0.00 1.75 -0.85", "W 0.00 -1.75 -0.85"]}, "Bader_charges_and_volumes_in_PBEsol": "O -1.27 e and 7.3 Å³", "elastic_dipole_eV": {"PBEsol": [19.1, 19.1, 17.8, 0.0, 0.0, 0.0], "r²SCAN": [19.1, 19.1, 18.1, 0.0, 0.0, 0.0], "RPBE": [18.4, 18.4, 17.5, 0.0, 0.0, 0.0]}, "relaxation_volume_Å3": {"PBEsol": 9.3, "r²SCAN": 9.4, "RPBE": 9.9}}, "saddle": {"structure_in_PBEsol": {"point_group_within_0.04_Å": "mm2", "in_words": "One O lies between the sites, with 3 W at 1.92 to 1.99 Å, 2 W at 2.26 Å and 1 W at 2.69 Å.", "nearest_atoms_Å": ["O 0.00 0.00 0.00", "W -0.31 1.86 -0.31", "W -0.31 -1.86 -0.31", "W 1.41 0.00 1.41", "W -1.85 0.00 1.30", "W 1.30 0.00 -1.85", "W -1.91 0.00 -1.91"]}, "Bader_charges_and_volumes_in_PBEsol": "O -1.28 e and 7.5 Å³", "elastic_dipole_eV": {"PBEsol": [12.7, 27.3, 12.7, 0.0, 4.1, 0.0], "r²SCAN": [12.5, 28.0, 12.5, 0.0, 3.7, 0.0], "RPBE": [12.9, 25.9, 12.9, 0.0, 3.6, 0.0]}, "relaxation_volume_Å3": {"PBEsol": 8.7, "r²SCAN": 8.9, "RPBE": 9.4}}, "hop": {"largest_moves_between_its_ends": "O by (0.8, 0.0, -0.8) Å", "barrier_eV": {"PBEsol": 0.19, "r²SCAN": 0.16, "RPBE": 0.2}, "migration_dipole_eV": {"PBEsol": [-5.9, 8.7, -5.9, 0.0, 4.1, 0.0], "r²SCAN": [-6.3, 9.2, -6.3, 0.0, 3.7, 0.0], "RPBE": [-5.2, 7.8, -5.2, 0.0, 3.6, 0.0]}, "migration_volume_Å3": {"PBEsol": -0.5, "r²SCAN": -0.5, "RPBE": -0.5}, "slopes_of_the_barrier": {"meV_per_%_of_biaxial_strain": {"(1 1 0), (1 -1 0), (0 1 -1), (0 1 1)": {"PBEsol": 57, "r²SCAN": 60, "RPBE": 49}, "(1 0 -1)": {"PBEsol": -151, "r²SCAN": -147, "RPBE": -134}, "(1 0 1)": {"PBEsol": -2, "r²SCAN": -14, "RPBE": -2}}, "meV_per_%_of_strain_under_uniaxial_stress": {"[1 0 0], [0 0 1]": {"PBEsol": 67, "r²SCAN": 70, "RPBE": 59}, "[0 1 0]": {"PBEsol": -120, "r²SCAN": -126, "RPBE": -106}}}, "classical_rates_with_an_assumed_prefactor_of_1e13_per_s": {"at_400_°C": "A method's barrier is under 3 kT, so such a rate doesn't apply."}}, "agreement_of_the_methods": "Each of the defect's volumes and slopes has 3 methods. Of the 8 that aren't close to zero, they agree on every sign, and their range is a median 15% of the largest size.", "series_in_PBEsol": {"hydrostatic_pressure": {"volume_change_%": [-1.5, 0.0, 1.5], "pressure_GPa": [5.0, 0.0, -4.67], "lowest_form": {"mean_distance_from_O_to_its_4_nearest_W_Å": [1.937, 1.945, 1.954]}, "saddle": {"mean_distance_from_O_to_its_3_nearest_W_Å": [1.933, 1.94, 1.948]}, "barrier_eV": [0.178, 0.194, 0.21]}, "biaxial_strain_on_(1 1 0)_unless_another_is_named": {"strain_%": [-2.0, -1.0, 0.0, 1.0, 2.0], "stress_GPa": [-12.59, -5.97, 0.0, 5.35, 10.14], "volume_change_per_unit_strain": 1.17, "lowest_form": {"plane": ["(1 1 0)", "(1 1 0)", null, "(1 0 -1)", "(1 0 -1)"], "mean_distance_from_O_to_its_4_nearest_W_Å": [1.939, 1.942, 1.945, 1.955, 2.031]}, "saddle": {"plane": ["(1 1 0)", "(1 1 0)", null, "(1 0 -1)", "(1 0 -1)"], "mean_distance_from_O_to_its_3_nearest_W_Å": [1.938, 1.938, 1.94, 1.953, 1.966]}, "barrier_eV": [0.099, 0.148, 0.194, 0.071, null], "notes": ["Where the barrier is null for no other reason, the saddle's structure has come level with the lowest form or below it, so the hop has changed."]}, "uniaxial_stress_along_[1 0 0]_unless_another_is_named": {"strain_%": [-1.0, 0.0, 1.0], "stress_GPa": [-4.46, 0.0, 4.21], "volume_change_per_unit_strain": 0.45, "lowest_form": {"direction": ["[0 0 1]", null, "[1 0 0]"], "mean_distance_from_O_to_its_4_nearest_W_Å": [1.946, 1.945, 1.952]}, "saddle": {"direction": ["[1 0 0]", null, "[0 1 0]"], "mean_distance_from_O_to_its_3_nearest_W_Å": [1.943, 1.94, 1.952]}, "barrier_eV": [0.141, 0.194, 0.097]}}, "run_times": ["PBEsol relaxation and search for lower states of the perfect supercell, in the DFT code (128 atoms): 93 s on 32 vCPUs (AMD EPYC).", "PBEsol relaxation and search for lower states, in the DFT code (129 atoms): 544 s on 32 vCPUs (AMD EPYC).", "PBEsol relaxations and searches for lower states under strain of the perfect supercell, in the DFT code, 6 runs (128 atoms): 270 to 1,079 s each on 32 vCPUs (AMD EPYC).", "PBEsol relaxations and searches for lower states under strain, in the DFT code, 3 runs (129 atoms): 1,188 to 3,614 s each on 32 vCPUs (AMD EPYC, Intel Xeon).", "PBEsol relaxations and searches for lower states under strain, in the DFT code, in which at least one calculation stopped for want of memory (129 atoms): 2,051 s on 32 vCPUs (AMD EPYC).", "PBEsol saddle search, in the DFT code (129 atoms): 808 s on 32 vCPUs (Intel Xeon).", "PBEsol saddle search and search for lower states, in the DFT code (129 atoms): 701 s on 32 vCPUs (AMD EPYC).", "PBEsol saddle searches and searches for lower states under strain, in the DFT code, 3 runs (129 atoms): 2,283 to 5,544 s each on 32 vCPUs (AMD EPYC, Intel Xeon).", "PBEsol saddle searches and searches for lower states under strain, in the DFT code, in which at least one calculation stopped for want of memory, 2 runs (129 atoms): 1,108 to 1,210 s each on 32 vCPUs (AMD EPYC).", "r²SCAN relaxation and search for lower states of the perfect supercell, in the DFT code (128 atoms): 129 s on 32 vCPUs (AMD EPYC).", "r²SCAN relaxation and search for lower states, in the DFT code (129 atoms): 868 s on 32 vCPUs (AMD EPYC).", "r²SCAN saddle search and search for lower states, in the DFT code (129 atoms): 1,039 s on 32 vCPUs (AMD EPYC).", "RPBE relaxation and search for lower states of the perfect supercell, in the DFT code (128 atoms): 123 s on 32 vCPUs (AMD EPYC).", "RPBE relaxation and search for lower states, in the DFT code (129 atoms): 405 s on 32 vCPUs (AMD EPYC).", "RPBE saddle search and search for lower states, in the DFT code (129 atoms): 514 s on 32 vCPUs (AMD EPYC)."]}